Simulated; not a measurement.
{"film": "amorphous Ga–Zn oxide (Ga:Zn = 1:1)", "defect": "an oxygen vacancy", "method": "Plane-wave PAW DFT in VASP 6.6.1, with the potentials In_d, Ga_d_GW, Zn, O and H, at 450 eV, in a periodic amorphous cell of about 72 metal atoms, made self-consistent at the one k-point (¼, ¼, ¼). Each run begins with a rough one in PBEsol, which in a charged cell gives a BRMIX warning, as it starts from neutral atoms. Every run is a single point at a structure that r²SCAN relaxed in our DFT code, in a cell that a learned potential had quenched. A defect's structure is a minimum from a search about one site. It needn't be the lowest there, nor its charge the stable one. The cell has one defect for about 100 O, and a uniform background cancels any charge. Its O are matched to the perfect film's by the least movement, which also names any vacant site, and a distance from the defect is from the nearest of that site and its H. The O K edge is the absorption of X-rays by one O's 1s electron, in the dipole approximation, as the mean of three polarisations. The cell is made self-consistent, without spin, with a whole 1s electron or half of one taken from that O and from the cell, in the meta-GGA r²SCAN or LAK. With that density held, the empty levels are found at four special k-points. A line's energy is its level, plus the cost in total energy of the whole hole in the same functional, plus one constant for each method, which puts crystalline ZnO's highest peak at 537.6 eV, the median of seven published spectra, which span 1.1 eV. Lines are Gaussians, 1 eV wide at half height, and there are no vibrations or excitations of a second electron. Everything is for 528 to 548 eV. The edge is where the cross-section first reaches 0.25 Mb, the mean energy is weighted by it, and a peak is a maximum that stands out by 3% of the highest. An initial-state shift is the depth of r²SCAN's 1s level with no hole, less the mean in the perfect cell. For that, the levels of the half of the atoms that lie furthest from the defect are aligned with the perfect cell's. The O is the hydroxyl's, or at a vacancy the one within 4 Å whose level the vacancy changes most, up or down. It's compared with the O at the same site of the perfect film. A film's spectrum would be the mean over all its O. In, Ga and Zn count as bonded to O within 2.65, 2.35 and 2.5 Å, and to H within 2.45, 2.2 and 2.25, and H to O within 1.3.", "film's_making": "The film is modelled by 8 cubic, periodic and stoichiometric cells of 162 atoms, with no surface and no hydrogen of their own. A learned potential cooled each from a melt, at 10 K/ps from 1,900 to 700 K, at no pressure. r²SCAN relaxed the cells to zero pressure, though a cube keeps a shear stress of about 1 GPa, and aged them: it put a vacancy (neutral, and +2) or a proton at each O, or a hydride beside each metal atom, relaxed, undid that and relaxed again, and kept any form that was over 0.04 eV lower with no O–O or metal–metal bond. A wider search can still find lower ones. A sputtered or ALD film isn't made so, and its structure may differ.", "known_errors": "At three sites in r²SCAN with a whole hole, a 3×3×3 mesh in place of the four k-points changed the cross-section by 1% on average, and moved the edge and peaks by at most 0.1 eV, though a faint peak can come or go. No larger cell was tried, and no second code has repeated a spectrum.", "lab_check": "Six measured peaks of crystalline β-Ga₂O₃, In₂O₃ and Mg(OH)₂ were compared with our nearest ones. On the scale that we had fixed beforehand, from the highest peaks of ZnO and MgO, r²SCAN's with a whole hole were 1.0 eV off on average, or 30% of the peaks' spacing, which misses our bar of 15%. That matched different peaks of MgO, so after seeing the spectra we set the scale here on ZnO alone. On it the miss is 0.5 eV (15%) with a whole hole in either functional, which is no fresh test. Half a hole does as well on the oxides, but gives no separate first peak in the hydroxide. The heights weren't checked, and we found no measured spectrum of a film like these or of a defect.", "series": "O K edges: oxygen vacancies in amorphous Ga–Zn oxide (Ga:Zn = 1:1)", "cell": {"name": "cell 5, site 148", "atoms_with_no_defect": "Ga36 Zn36 O90", "side_Å": 12.7, "film's_density_g/cm³": 5.17}, "charge": "0", "metals_about_the_vacant_site_in_the_perfect_film": "Ga2Zn", "atoms_within_4_Å_of_the_defect_or_described_below,_by_their_numbers_in_this_cell,_xyz_in_Å": "the vacant site: 0.00 0.00 0.00; Ga 31: 1.01 -0.85 0.66; Ga 4: -1.01 0.60 1.22; O 134: 0.87 -2.53 -0.15; O 160: -1.94 -0.21 -2.13; O 83: 2.85 -0.79 0.26; O 151: -0.16 1.76 2.42; O 78: 2.35 1.88 -0.58; O 139: -2.63 1.59 0.51; O 153: -2.12 -0.47 2.25; O 99: 1.75 -0.88 2.63; O 108: -0.65 3.29 -0.50; Ga 1: -3.03 1.04 -1.32; Ga 11: -0.70 -3.48 -0.45; Zn 48: -0.57 0.52 -3.51; O 92: -2.26 -2.84 0.30; Zn 53: 1.19 3.48 -0.11; Ga 12: -2.15 -2.28 2.03; Zn 37: 1.17 0.80 3.52; Zn 67: 2.05 2.12 -2.45; O 133: 0.24 2.27 -3.08; Ga 16: 3.65 -0.27 -1.33; O 105: 0.85 -0.73 -3.82", "about_this_form": ["The film doesn't go back once this defect is undone, so its changes include a lasting rearrangement."], "O": "atom 133", "is": "the most changed O within 4 Å", "neighbours_(and_how_many_O_each_metal_has)": "Ga at 1.91 Å (4 O), Zn at 1.92 Å (4 O), Zn at 1.98 Å (4 O), Zn at 2.17 Å (4 O)", "from_the_defect_Å": 3.84, "in_the_perfect_film": "Ga at 1.84 Å (4 O), Zn at 1.90 Å (4 O), Zn at 1.96 Å (4 O)", "moved_from_there_Å": 0.47, "initial-state_shift_in_r²SCAN_eV": -0.14, "of_which_the_change_from_the_perfect_film_eV": 0.36, "absorption_in_the_perfect_film": {"cross-section_in_Mb_at_every_0.5_eV_from_528_eV": {"r²SCAN, whole hole": "0.00 0.00 0.00 0.00 0.00 0.01 0.04 0.10 0.23 0.42 0.62 0.79 0.90 0.94 0.95 1.03 1.06 0.91 0.85 0.90 0.81 0.64 0.54 0.44 0.40 0.40 0.37 0.32 0.30 0.32 0.34 0.34 0.33 0.33 0.34 0.41 0.45 0.45 0.46 0.43 0.42", "r²SCAN, half a hole": "0.00 0.00 0.00 0.00 0.01 0.03 0.07 0.14 0.25 0.38 0.52 0.62 0.72 0.78 0.87 1.09 1.14 1.08 1.17 1.28 1.16 0.92 0.71 0.59 0.56 0.52 0.45 0.41 0.40 0.41 0.41 0.39 0.37 0.37 0.43 0.48 0.50 0.51 0.49 0.46 0.46", "LAK, whole hole": "0.00 0.00 0.00 0.00 0.00 0.01 0.05 0.12 0.25 0.44 0.63 0.79 0.88 0.92 0.97 1.07 1.02 0.86 0.83 0.88 0.75 0.58 0.49 0.41 0.38 0.38 0.35 0.31 0.29 0.31 0.34 0.34 0.33 0.31 0.34 0.41 0.44 0.43 0.44 0.42 0.41"}, "peaks_in_eV_(and_Mb)": {"r²SCAN, whole hole": "535.8 (1.07), 537.5 (0.90), 547.0 (0.46)", "r²SCAN, half a hole": "535.8 (1.15), 537.5 (1.28), 546.5 (0.51)", "LAK, whole hole": "535.6 (1.08), 537.4 (0.88), 546.9 (0.44)"}, "edge_eV": {"r²SCAN, whole hole": 532.07, "r²SCAN, half a hole": 532.01, "LAK, whole hole": 531.99}, "mean_energy_eV": {"r²SCAN, whole hole": 538.59, "r²SCAN, half a hole": 538.88, "LAK, whole hole": 538.52}}, "absorption_with_the_defect": {"cross-section_in_Mb_at_every_0.5_eV_from_528_eV": {"r²SCAN, whole hole": "0.00 0.00 0.00 0.00 0.00 0.00 0.01 0.03 0.08 0.20 0.37 0.62 0.84 0.93 1.04 1.08 1.08 1.10 1.07 1.09 1.06 0.92 0.76 0.66 0.56 0.44 0.35 0.31 0.33 0.39 0.38 0.34 0.31 0.30 0.28 0.28 0.31 0.33 0.34 0.36 0.36", "r²SCAN, half a hole": "0.00 0.00 0.00 0.00 0.00 0.01 0.02 0.06 0.12 0.21 0.36 0.52 0.60 0.75 0.90 0.99 1.08 1.09 1.13 1.30 1.41 1.31 1.15 1.00 0.82 0.63 0.48 0.45 0.50 0.51 0.48 0.43 0.39 0.36 0.34 0.36 0.37 0.37 0.38 0.39 0.37", "LAK, whole hole": "0.00 0.00 0.00 0.00 0.00 0.00 0.01 0.04 0.11 0.24 0.41 0.63 0.81 0.92 1.05 1.08 1.08 1.04 1.00 1.03 1.00 0.86 0.72 0.64 0.54 0.42 0.34 0.31 0.32 0.37 0.36 0.33 0.31 0.30 0.28 0.29 0.31 0.31 0.32 0.35 0.35"}, "peaks_in_eV_(and_Mb)": {"r²SCAN, whole hole": "536.4 (1.10), 542.7 (0.39)", "r²SCAN, half a hole": "538.0 (1.41), 542.3 (0.52)", "LAK, whole hole": "535.3 (1.08), 537.6 (1.03), 542.7 (0.37)"}, "edge_eV": {"r²SCAN, whole hole": 532.67, "r²SCAN, half a hole": 532.66, "LAK, whole hole": 532.54}, "mean_energy_eV": {"r²SCAN, whole hole": 538.57, "r²SCAN, half a hole": 538.99, "LAK, whole hole": 538.51}}, "change_from_the_perfect_film_eV": {"edge": {"r²SCAN, whole hole": 0.6, "r²SCAN, half a hole": 0.65, "LAK, whole hole": 0.55}, "mean energy": {"r²SCAN, whole hole": -0.02, "r²SCAN, half a hole": 0.11, "LAK, whole hole": -0.01}}, "run_times": ["r²SCAN ground state, with core levels and field gradients, in VASP, 2 runs (161 to 162 atoms): 576 to 818 s each on 16 vCPUs (AMD EPYC).", "r²SCAN single point with a core hole, and its absorption at that density, in VASP, 2 runs (161 to 162 atoms): 1,777 to 1,823 s each on 16 vCPUs (AMD EPYC, Intel Xeon).", "r²SCAN single point with half a core hole, and its absorption at that density, in VASP, 2 runs (161 to 162 atoms): 2,086 to 2,144 s each on 16 vCPUs (AMD EPYC).", "LAK single point with a core hole, and its absorption at that density, in VASP, 2 runs (161 to 162 atoms): 1,754 to 2,516 s each on 16 vCPUs (AMD EPYC).", "LAK ground state, with core levels and field gradients, in VASP, 2 runs (161 to 162 atoms): 499 to 539 s each on 16 vCPUs (Intel Xeon)."]}